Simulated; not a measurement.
{"formula": "La3RuBi", "space_group": "Pm", "property": "orbital make-up of the electronic states", "method": {"name": "r²SCAN+rVV10, with Löwdin's projections of the states", "program": "our DFT code", "known_error": "In our tests on 61 crystals, our DFT code and VASP agreed within 0.05 eV on a centre and 1 point on a share nine times in ten, but another choice of orbitals often changes a share by 10 to 60% of itself, and typically moves a centre by 0.1 eV, or by 0.3 for an early metal's d and 0.7 for a metal's p."}, "notes": ["Our DFT code projects the states on free atoms' orbitals, made orthogonal by Löwdin's method, and our own script averages over energy, so counts and shares are approximate.", "A shell's centre is the mean energy of the middle 80% of its filled states, over all its element's atoms, and its marks are the means around their 10% and 90% points. Its count includes its share of the bonds, so a formally empty shell has one too.", "Energies are from the Fermi level, and states are counted down to −12 eV, or −17 for La 5d, Bi 6s and Bi 6p. A shell may have gaps between its marks, so its centre is a mean and needn't be a level. Weight in a distant band can pull a mark far out, and the centre too.", "Densities of states are of both spins, and are converged to about 5%, except beside narrow peaks and in dips. Those at the Fermi level are averaged over about 0.1 eV, so beside a steep edge they take in its tail.", "The rest of the states lies in shells that aren't named, such as most elements' outer s, or in no orbital, as between the atoms. Most metals' empty p shells aren't projected on, so their neighbours' counts and shares take in part of that weight.", "The d shell of La is wide enough to take in part of the neighbours' states, so its weight in the filled states and at the Fermi level can be too high.", "The f shell of La is empty in the free atom, so its count is mixed in from other states, and its weight in the filled states and at the Fermi level depends much on the projection.", "These states are calculated without spin–orbit coupling, which would split Bi 6p.", "The remaining notes are on the crystal's structure and ground state.", "r²SCAN+rVV10 can give a metal moments that are too large, or that the real one lacks, and can choose the wrong order."], "caution": "The crystal's structure or ground state is in some doubt; see the notes after the results.", "structure": {"cell": {"a": 8.678, "b": 4.614, "c": 8.856, "beta": 119.72}, "sites": [["La", "1a", 0, 0, 0], ["La", "1a", 0.1972, 0, 0.5684], ["La", "1a", 0.5627, 0, 0.1433], ["La", "1b", 0.329, 0.5, 0.3162], ["La", "1b", 0.5938, 0.5, 0.837], ["La", "1b", 0.7987, 0.5, 0.5768], ["Ru", "1a", 0.4728, 0, 0.4144], ["Ru", "1a", 0.707, 0, 0.7443], ["Bi", "1b", 0.2311, 0.5, 0.8797], ["Bi", "1b", 0.9126, 0.5, 0.2638]], "relaxed_in": "r²SCAN+rVV10", "starting_structure": "a calculated one from the Alexandria database"}, "values": {"filled_shells": {"La 5d": {"electrons_per_atom": 2.1, "centre_eV": -2.05, "lower_mark_eV": -4.1, "upper_mark_eV": -0.3}, "La 4f": {"electrons_per_atom": 0.2, "centre_eV": -1.81, "lower_mark_eV": -3.2, "upper_mark_eV": -0.3}, "Ru 4d": {"electrons_per_atom": 7.3, "centre_eV": -2.5, "lower_mark_eV": -3.5, "upper_mark_eV": -1.4}, "Bi 6s": {"electrons_per_atom": 1.6, "centre_eV": -10.96, "lower_mark_eV": -11.1, "upper_mark_eV": -10.9}, "Bi 6p": {"electrons_per_atom": 3.7, "centre_eV": -2.56, "lower_mark_eV": -3.4, "upper_mark_eV": -1.6}}, "states_at_the_fermi_level_per_eV_per_atom": 0.69, "mean_states_per_eV_per_atom_in_ranges_from_the_fermi_level": {"−1.5 to 0 eV": 0.54, "−0.3 to 0 eV": 0.65, "0 to 0.3 eV": 0.81, "0 to 1.5 eV": 1.28}, "shares_at_the_fermi_level_percent": {"La 5d": 65, "Ru 4d": 9, "La 4f": 7, "Bi 6p": 4, "the rest": 15}, "states_at_the_fermi_level_per_eV_per_atom_of_its_element": {"La 5d": 0.75, "La 4f": 0.08, "Ru 4d": 0.33, "Bi 6s": 0.009, "Bi 6p": 0.13}}, "ground_state": {"method": "r²SCAN+rVV10", "program": "our DFT code", "energy_above_hull_meV_per_atom": 60, "magnetic_order": "antiferromagnetic"}, "notes_on_the_results": {"notes": ["Within 1.5 eV of the Fermi level the density of states, per eV and atom and averaged over about 0.1 eV, is highest (2.86) at the upper end of that range. Within 1.5 eV of the Fermi level it is lowest (0.16) at −1.05 eV.", "The remaining notes are on the crystal's structure and ground state.", "The crystal lies 60 meV per atom above another structure of this formula, one built by analogy with a form of La₃RuSb, in space group Pnma."]}, "run_times": {"this_property": ["Our DFT code, r²SCAN+rVV10 single point with density of states (20 atoms, 96 k-points, 560-point k-mesh for the density of states, spin-polarised): 36 min on 16 vCPUs (Intel Xeon)."]}}